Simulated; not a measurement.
{"material": "amorphous TiO₂", "defect": "interstitial K", "method": "These results are calculated by density functional theory, in the hybrid HSE06 unless a key names another functional. The film is modelled by 6 periodic cells, with no surface, which were chosen from 8 for a low energy and a wide gap. First the learned potential PET-MAD-S 1.6 quenched them from the melt at about 50 K/ps, with springs to keep hot anions from pairing. r²SCAN then aged each by keeping whichever of over 100 local disturbances lowered it, and r²SCAN+rVV10 relaxed it to zero stress. Plain r²SCAN then relaxed its atoms once more. Each site is a random hollow of a cell. The film only relaxes about the defect, and isn't melted or annealed with it, so an impurity that was there during growth may be bonded otherwise. The search can move the defect by a bond or more, and to another place at each charge. Our plane-wave PAW DFT code relaxed each charge at fixed volume and spin, first in r²SCAN (500 eV) from distorted starts and from the neighbouring charges' structures, and then in HSE06 (450 eV) from the best of those, at Γ. Spin–orbit coupling and zero-point motion are left out. Charged cells have Kumagai and Oba's correction, and vertical levels that of Gake et al., both in our own code, with the film's dielectric constants from perturbation theory in r²SCAN, at Γ in one to three of its cells.", "known_error": "In our tests, mostly on vacancies, H and main-group guests in oxides and nitrides, a site's thermodynamic level in HSE06 moved by 0.05 eV in VASP at the same structures (root mean square), by 0.2 in a cell four times as large, and by 0.2 with 60% more starts, which moved a mean of six sites by 0.1. Most hardly moved, and a few by 1 eV or more. Those starts moved HSE06's vertical levels by 0.4 eV, and formation energies in both HSE06 and r²SCAN by 0.2, apart from two sites in Si₃N₄. Where we compared them, HSE06's gaps of such cells lay from about 1.5 eV under measured ones (SiO₂ and AlN) to about 1 over (Nb₂O₅), so whether a level near an edge is in a real film's gap isn't settled.", "check_against_measurements": "In HSE06, eleven vertical levels in amorphous oxides were 0.9 eV from measured absorption, photoemission and detrapping energies (root mean square), which misses our bar of 0.6, though an absorption also has the attraction that these leave out. The error in a change was 1.2 eV, against 2.1 for predicting none. HSE06's thermodynamic levels in two silicate glasses failed against redox potentials in melts: under 80% of pairs were in order, and changes were worse than predicting none. A melt compensates each charge and these cells don't, and the errors follow the defect's charge, by about 1 eV for each unit.", "definitions": "A level is the Fermi level at which two relaxed charges are equal in energy, whatever barrier lies between them. A vertical level keeps the atoms of its first charge, and has no attraction between electron and hole. Each method's edges are its own highest filled and lowest empty levels of the same cell with nothing added. They can be tail states, and they and the film's own traps can lie on the miscoordinated atoms that a fast quench leaves. U is the level at which a charge gains an electron less that at which it loses one. It is given only at sites where every carrier is on or beside the defect, and the spin on the K changes in both steps with no bond between anions made or broken, so its mean needn't be the difference of the mean levels. A carrier counts as spread if under about half of it lies in a sphere of 15 atoms' volume. So small a cell can't hold a shallow, hydrogen-like state. A state with no unpaired electron is spin-restricted. Each method has its own state of each charge, which is the lowest that it found, except that one with a spread carrier has to be 0.7 eV lower to count, and one with a carrier trapped elsewhere 0.5 eV. Charges that weren't tried can be lower, as the film itself can trap further carriers. A bond is any contact within 0.45 Å of the covalent radii's sum that no third atom bridges at over 80°. Formation energies have the Fermi level at the method's own valence edge, and exchange atoms with bcc K. They leave out what the glass itself gained, where undoing the defect shows a gain. If the K held all the change, its formal valence would be the charge. An atom's spin or share is that in its Voronoi cell.", "charges_tried": ["+1", "0"], "site": "6 of 6", "place_angstrom": [6.46, 2.08, 7.17], "the_host_cells_atoms_by_number_of_bonds_in_r2scan": {"O": {"2": 15, "3": 45, "4": 12}, "Ti": {"5": 8, "6": 23, "7": 5}}, "structure_before_relaxing_made_from_the_r2scan_host": {"lattice_angstrom": [[10.582, -0.169, -0.152], [-0.168, 10.951, 0.12], [-0.153, 0.122, 10.548]], "positions_angstrom": {"O1": [-0.01, 3.15, 8.22], "O2": [9.37, 5.27, 8.88], "O3": [4.66, -0.02, 1.69], "O4": [3.52, 3.83, 6.7], "O5": [1.16, 2.45, 2.52], "O6": [7.96, 3.39, 7.78], "O7": [9.93, 7.89, 6.51], "O8": [0.43, 7.26, 8.75], "O9": [1.83, 9.92, 9.15], "O10": [1.32, 9.81, 6.56], "O11": [4.61, 10.17, 10.16], "O12": [5.74, 5.97, 4.16], "O13": [5.62, 3.78, 8.56], "O14": [8.03, 3.57, 0.27], "O15": [0.67, 0.61, 4.63], "O16": [9.16, 1.46, 3.09], "O17": [7.42, 1.65, 5.21], "O18": [1.47, 5.74, 0.22], "O19": [4.72, 2.76, 0.78], "O20": [10.18, -0.33, 0.87], "O21": [1.76, 2.77, 5.14], "O22": [5.36, 8.09, 8.54], "O23": [0.26, 4.29, 3.61], "O24": [9.64, 9.71, 8.53], "O25": [5.68, 10.99, 4.35], "O26": [4.63, 3.5, 3.89], "O27": [6.1, 4.71, 1.46], "O28": [6.47, 1.17, 0.17], "O29": [2.71, 4.11, 1.88], "O30": [10.23, 8.82, 3.35], "O31": [8.55, 1.42, 9.38], "O32": [7.33, 10.29, 2.22], "O33": [3.77, 10.02, 7.43], "O34": [6.11, 7.77, 0.71], "O35": [7.59, 6.44, 2.45], "O36": [2.42, 8.8, 2.45], "O37": [0.41, 1.0, 9.59], "O38": [1.6, 11.02, 2.26], "O39": [7.51, 7.66, 5.13], "O40": [1.88, 4.78, 8.23], "O41": [8.64, 7.13, 0.03], "O42": [3.81, 5.35, 9.89], "O43": [2.73, 7.62, 7.74], "O44": [9.64, 6.5, 4.27], "O45": [8.19, 5.31, 6.35], "O46": [0.36, 5.3, 6.32], "O47": [4.0, 1.53, 8.75], "O48": [7.36, 9.68, 10.12], "O49": [9.75, 5.23, 1.09], "O50": [1.84, 1.57, 7.21], "O51": [6.51, 9.68, 6.74], "O52": [2.88, 5.04, 4.55], "O53": [3.11, 10.13, 4.9], "O54": [6.7, 5.86, 9.69], "O55": [5.56, 5.92, 6.8], "O56": [6.58, 1.99, 2.82], "O57": [8.51, 10.13, 4.84], "O58": [3.34, 1.38, 3.77], "O59": [4.65, 8.32, 5.73], "O60": [1.79, 7.45, 5.09], "O61": [7.66, 7.31, 7.89], "O62": [5.93, 3.48, 5.94], "O63": [0.57, 8.12, 0.8], "O64": [5.29, 8.68, 2.81], "O65": [2.96, 7.82, 10.3], "O66": [0.15, 3.09, 0.41], "O67": [2.66, 1.29, 0.13], "O68": [7.97, 4.11, 4.16], "O69": [9.87, 2.75, 5.64], "O70": [4.68, 1.25, 6.09], "O71": [1.31, 6.26, 2.64], "O72": [4.0, 6.35, 1.9], "Ti73": [6.78, 5.05, 8.0], "Ti74": [7.83, 5.43, 0.76], "Ti75": [2.17, 0.76, 5.47], "Ti76": [6.95, 7.91, 9.56], "Ti77": [10.16, 6.58, 10.28], "Ti78": [2.37, 7.3, 1.41], "Ti79": [5.65, 1.98, 4.56], "Ti80": [6.58, 2.72, 1.18], "Ti81": [0.74, 4.36, 1.75], "Ti82": [4.63, 4.91, 5.28], "Ti83": [11.09, 9.3, 1.92], "Ti84": [7.84, 5.87, 4.22], "Ti85": [0.95, 1.36, 0.87], "Ti86": [4.27, 4.63, 0.94], "Ti87": [-0.04, 2.32, 4.13], "Ti88": [3.79, 9.01, 8.99], "Ti89": [0.86, 6.01, 4.39], "Ti90": [5.02, 10.27, 5.98], "Ti91": [7.78, 0.33, 3.63], "Ti92": [4.69, 2.73, 7.41], "Ti93": [8.13, 3.26, 5.85], "Ti94": [9.2, 3.14, 9.23], "Ti95": [3.24, 10.59, 3.04], "Ti96": [9.7, 6.07, 7.18], "Ti97": [6.29, 7.83, 6.63], "Ti98": [2.78, 3.29, 3.62], "Ti99": [9.21, 8.47, 4.88], "Ti100": [4.68, 1.02, -0.04], "Ti101": [2.35, 6.23, 9.11], "Ti102": [1.21, 3.59, 6.98], "Ti103": [0.48, 9.05, 8.02], "Ti104": [9.09, -0.21, 9.76], "Ti105": [2.06, 0.79, 8.9], "Ti106": [2.75, 8.54, 6.1], "Ti107": [5.65, 6.99, 2.47], "Ti108": [5.99, 9.63, 1.24], "K109": [6.46, 2.08, 7.17]}}, "gap_in_hse06_ev": 4.19, "gap_in_r2scan_ev": 2.93, "levels": [{"charges": "+1/0", "above_valence_edge_in_hse06_ev": 3.44, "below_conduction_edge_in_hse06_ev": 0.74, "above_valence_edge_in_r2scan_ev": 2.86, "notes_on_hse06": ["Here a carrier lies mainly on the film's atoms beyond the defect's first neighbours at charge 0, in a trap that the film has anyway or that the defect made."]}], "states_in_hse06": [{"charge": "+1", "unpaired_electrons": 0, "lowest_of_the_charges_tried_at_fermi_levels": "below 3.44 eV", "formation_energy_in_r2scan_ev": -5.02, "correction_included_in_hse06_ev": 0.28, "bonds_of_the_added_K": "O at 2.58, O at 2.60, O at 2.64, O at 2.66, O at 2.81, O at 2.97, O at 3.03 Å", "other_minima": [{"uncorrected_energy_over_this_in_hse06_ev": 0.3, "unpaired_electrons": 0}], "unpaired_electrons_tried_in_either_method": [0], "starts": {"HSE06": 2, "r²SCAN": 6}, "largest_force_ev_per_angstrom": 0.03, "relaxed_positions_of_atoms_that_moved_over_0.15_angstrom": {"O24": [9.73, 9.66, 8.65], "K109": [9.18, 0.46, 6.75]}}, {"charge": "0", "unpaired_electrons": 1, "carriers": "some trapped elsewhere in the film", "lowest_of_the_charges_tried_at_fermi_levels": "above 3.44 eV", "formation_energy_in_r2scan_ev": -2.16, "bonds_of_the_added_K": "O at 2.58, O at 2.59, O at 2.62, O at 2.67, O at 2.80, O at 2.99, O at 3.02, O at 3.13 Å", "atoms_with_most_spin": [{"atom": "Ti102", "spin": 0.82, "from_the_added_atom_angstrom": 4.0, "bonds": "O at 1.94, O at 1.95, O at 2.06, O at 2.10, O at 2.22, O at 2.22, O at 2.43 Å"}], "other_minima": [{"uncorrected_energy_over_this_in_hse06_ev": 0.15, "unpaired_electrons": 1}, {"uncorrected_energy_over_this_in_hse06_ev": 0.28, "unpaired_electrons": 1}], "unpaired_electrons_tried_in_either_method": [1], "starts": {"HSE06": 3, "r²SCAN": 21}, "largest_force_ev_per_angstrom": 0.039, "relaxed_positions_of_atoms_that_moved_over_0.15_angstrom": {"K109": [9.17, 0.46, 6.75]}}]}